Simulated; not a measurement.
{"formula": "Ca8Ag2Sn", "space_group": "C2/m", "property": "Bader charges", "method": {"name": "r²SCAN, with Bader's analysis of the density", "program": "our DFT code", "known_error": "In our tests on over 100 crystals, our DFT code's and VASP's mean charges of an element differed by 0.01 e in the median, and by about 0.3 e at most, in perchlorates, where our DFT code's match a calculation with all the electrons."}, "notes": ["Sites are numbered by element in the order of the structure's list, and are given only where an element's atoms differ by 0.05 e or more.", "A Bader charge is not an oxidation state: in a salt it's usually smaller, and in an alloy it also counts how the atoms share the space.", "Our own script averages the atoms' charges, and gives any maximum of the density on a bond between two like atoms of a non-metal or metalloid to those atoms.", "Electrons between the atoms, as in an electride, count as an atom's unless the density has a maximum there.", "The values leave out spin–orbit coupling."], "structure": {"cell": {"a": 9.405, "b": 14.101, "c": 5.668, "beta": 105.01}, "sites": [["Ca", "4g", 0, 0.2362, 0], ["Ca", "4i", 0.3742, 0, 0.1876], ["Ca", "8j", 0.1962, 0.1283, 0.5864], ["Ag", "4h", 0, 0.3158, 0.5], ["Sn", "2a", 0, 0, 0]], "relaxed_in": "r²SCAN", "starting_structure": "a calculated one from the Alexandria database"}, "values": {"mean_charges_e": {"Ca": 1.11, "Ag": -3.03, "Sn": -2.86}, "charges_of_unlike_sites_e": {"Ca1": 1.18, "Ca2": 1.2, "Ca3": 1.04}, "mean_basin_volumes_Å3": {"Ca": 20.8, "Ag": 62.6, "Sn": 71.3}}, "ground_state": {"method": "r²SCAN", "program": "our DFT code", "energy_above_hull_meV_per_atom": 89, "magnetic_order": "none"}, "run_times": {"this_property": ["Our DFT code, r²SCAN single point with Bader charges (11 atoms, 270 k-points): 20 s on 16 vCPUs (AMD EPYC)."]}}